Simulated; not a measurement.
{"formula": "CrFe5Al6", "space_group": "Cmmm", "property": "magnetic moments under pressure", "method": {"name": "r²SCAN, from cells of slightly less and more volume with the shape and atoms relaxed, at 0 K", "program": "dft", "known_error": "In our tests of r²SCAN on three strongly magnetic metals, the net moment's fall with pressure was within 12% of the measured one in two of them, but three times too small in YFe₂, and in 29 crystals whose d ln m/d ln V was 1 or more, another meta-GGA found no magnetic order in half, and typically differed by a factor of two in the rest."}, "notes": ["The remaining notes are on the crystal's structure and ground state.", "r²SCAN puts the magnetic metals Cr, Fe and Co too low in energy beside many of their compounds, so one that has been made can seem unstable, most of all where that element is among its competing phases.", "r²SCAN can give a metal moments that are too large, or that the real one lacks, and can choose the wrong order."], "caution": "Some of these results are doubtful; see the notes after them.", "values": {"log_moment_slope_with_log_volume": 1.32, "hydrostatic_bulk_modulus_GPa": 121}, "structure": {"cell": {"a": 3.779, "b": 11.369, "c": 7.274}, "sites": [["Cr", "2a", 0, 0, 0], ["Fe", "2d", 0, 0, 0.5], ["Fe", "4i", 0, 0.3295, 0], ["Fe", "4j", 0, 0.3308, 0.5], ["Al", "4l", 0, 0.5, 0.249], ["Al", "8n", 0, 0.1669, 0.2496]], "relaxed_in": "r²SCAN", "starting_structure": "a calculated one from the Alexandria database"}, "ground_state": {"method": "r²SCAN", "program": "dft", "energy_above_hull_meV_per_atom": 35, "magnetic_order": "ferrimagnetic"}, "notes_on_the_results": {"notes": ["With 2% less and more volume (steps of 0.02 in ln V), and the shape and atoms relaxed, in the same magnetic order, the pressure changes by +2.58 and −2.26 GPa, which is a bulk modulus of 121 GPa. Each 1% of volume changes a by 0.14%, b by 0.26% and c by 0.60%.", "The integral of the spin density's size, which is 1.38 μB per atom, changes by −2.52% when squeezed and by +2.75% when stretched, so d ln m/d ln V is 1.32. The net moment changes by −0.149 and +0.259 μB per formula unit.", "Its elastic constants give a hydrostatic bulk modulus of 114 GPa instead, so the modulus and any slopes are rough.", "The remaining notes are on the crystal's structure and ground state.", "The crystal's relaxation moved far from the starting structure.", "Against the structure on which the magnetic orders were first compared, the lowest one's relaxation strains the crystal by up to 7.0% and shifts atoms by up to 0.07 Å."]}, "run_times": {"this_property": ["r²SCAN relaxation in a fixed cell, 8 runs (12 atoms, 540 k-points, spin-polarised): from 19 s (3 steps) to 76 s (4 steps) on 16 vCPUs, summing to 5.2 min."]}}